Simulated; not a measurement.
{"formula": "Cu2CdGeSe2S2", "space_group": "Fmm2", "property": "point defect", "of": {"defect": "Mg on Cu's site"}, "method": {"name": "r²SCAN supercell at one k-point, searched from several starting structures in PBEsol, corrected for its size, and set against HSE06's band edges", "program": "VASP 6.6.1, with our DFT code for the band edges and the permittivity, and pydefect 0.10.1 for the correction"}, "notes": ["Charges from +1 to −1 were calculated, in a supercell of 48 atoms whose images lie 10.4 Å apart. There, at one mean-value k-point, away from Γ, VASP relaxed eight defect structures with PBEsol, and then, with r²SCAN, the best at each charge that the defect held. A relaxation stops, often at its first step in the second functional, once it is predicted to gain under 4 meV more in the first or 8 meV in the second, and that gain is counted. One that runs out of steps may have up to 50 meV left. The size correction (after Kumagai and Oba) uses a static permittivity of 11.3 to 11.8 by axis, from our DFT code's perturbation theory with r²SCAN. That functional gives this crystal a direct gap of only 0.48 eV, so the permittivity is a rough one, from a coarse k-mesh that avoids the points of high symmetry.", "Only the nearest neighbours are listed, so longer bonds may be left out.", "The remaining notes are on the crystal's structure and ground state.", "r²SCAN puts Cu's and Ag's filled d levels too high, so such a compound's gap is typically 0.6 to 1.1 eV too narrow, and can close."], "caution": "Some of these results are doubtful; see the notes after them.", "values": {"host_band_gap_eV": 1.22, "stable_charges": [1, 0], "transition_levels": [{"charges": "+1/0", "above_valence_band_eV": 1.21, "below_conduction_band_eV": 0.01, "kind": "shallow donor"}], "formation_energy_with_fermi_level_at_valence_band_top_eV": {"+1": -0.05, "0": 1.16}, "formation_energy_with_fermi_level_in_mid_gap_eV": 0.56, "growth_for_these_energies": {"favours_the_defect": "most", "chemical_potentials_from_elements_at_0_K_eV": {"Mg": -2.67, "Cu": -0.2}, "in_equilibrium_with": ["the phases into which the crystal would decompose, in its place", "elemental Ge", "solid GeSe₂ from the Materials Project", "solid Cu₅Ge₂S₇ (structure by analogy)", "solid Cu₅Ge₂Se₇ (structure by analogy)", "solid Mg₂GeS₄ from the Materials Project"]}}, "structure": {"cell": {"a": 7.944, "b": 7.976, "c": 10.792}, "sites": [["Cu", "8b", 0.25, 0.25, 0], ["Cd", "4a", 0, 0, 0.228], ["Ge", "4a", 0, 0, 0.7329], ["Se", "8c", 0, 0.2324, 0.8714], ["S", "8d", 0.2248, 0, 0.6024]], "relaxed_in": "r²SCAN", "starting_structure": "a calculated one from the Open Quantum Materials Database"}, "ground_state": {"method": "r²SCAN", "program": "our DFT code", "energy_above_hull_meV_per_atom": 16, "magnetic_order": "none"}, "notes_on_the_results": {"notes": ["Aligned by the mean electrostatic potential, HSE06's valence-band top lies 0.59 eV below r²SCAN's, and its conduction-band bottom 0.14 eV above r²SCAN's, whose gap is 0.49 eV with the supercell's settings. Unless it is said below, a deep level stays put while those edges move, so its depth changes by that edge's shift.", "The level (+1/0) is shallow: no deeper state of its electron was found by a search that began in PBEsol, and a hydrogen-like model with a calculated band mass of 0.13 free-electron masses binds it by roughly 0.013 eV.", "At a charge of +1, it has 2 S at 2.43 Å and 2 Se at 2.52 Å, where Cu had 2 S at 2.29 Å and 2 Se at 2.43 Å.", "These energies put the crystal 16 meV per atom above its competing phases of other formulas, which is within the functional's error, so it is taken as level with them, which narrows the chemical potentials' range or fixes them.", "At a charge of −1 the extra electrons spread widely from each of the search's usual starting structures that settled in PBEsol, whose conduction band lies too low. So three distorted starting structures were relaxed again at a k-point where that band lies 0.24 eV higher. None gave a settled structure with those electrons localised in the gap. A DX centre isn't ruled out.", "With the Fermi level less than 0.05 eV above the valence-band top its energy is below zero, so it would form until it had pushed the Fermi level back."], "on_the_method": {"known_error": "Twenty donors' levels were 0.15 eV from measured ones on average, but the seven deeper than 0.1 eV were 0.4 off and the worst 1.4; formation energies were 0.5 eV off for Schottky and Frenkel pairs, nearly all in halides, and a like calculation of neutral oxygen vacancies was 0.8 eV off."}}, "run_times": {"this_property": ["Our DFT code, r²SCAN single point (8 atoms, 4×4×4 k-mesh): 10 s on 4 vCPUs (Intel Xeon).", "Our DFT code, HSE06 single point with band energies (8 atoms, 5×5×5 k-mesh, bands at 2 k-points): 1.7 min on 16 vCPUs (Intel Xeon).", "Our DFT code, r²SCAN single point with band energies (8 atoms, 5×5×5 k-mesh, bands at 4 k-points): 13 s on 4 vCPUs (Intel Xeon).", "Our DFT code, r²SCAN DFPT permittivity and Born charges with their ground state (8 atoms, 4×4×4 k-mesh): 14 min on 4 vCPUs (Intel Xeon).", "Our DFT code, r²SCAN DFPT Γ-point phonons with their ground state (8 atoms, 4×4×4 k-mesh): 67 s on 16 vCPUs (Intel Xeon).", "pydefect, finite-size charge corrections, 7 runs: 2 s each on 4 vCPUs (Intel Xeon), summing to 14 s.", "Its runs, timed or not, include those on the perfect crystal, and any on an element, but not those behind its hull of competing phases."]}}